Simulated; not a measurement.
{"formula": "VPt6Sn", "space_group": "P4/mmm", "property": "plasma frequency and Fermi velocity", "method": {"name": "r²SCAN", "program": "The DFT code and BoltzTraP2 26.3.1", "known_error": "In our tests on 28 metals, its plasma frequencies missed the measured ones by 13% in the median and were mostly too high, most of all in the magnets Fe and FeSn, at 1.7 and 2.6 times the measured."}, "notes": ["BoltzTraP2 interpolated the bands from 546 irreducible k-points. The sums over the Fermi surface are at 300 K, without spin–orbit coupling. The plasma frequency is Drude's, unscreened. All electrons are taken to have one mean free path λ, which isn't calculated. Correlations that make electrons heavier are left out.", "These are the figures of the magnetic order that is given, and can change much with that order.", "The remaining notes are on the crystal's structure and ground state.", "r²SCAN can give a metal moments that are too large, or that the real one lacks, and can choose the wrong order."], "caution": "The crystal's structure or ground state is in some doubt; see the notes after the results.", "structure": {"cell": {"a": 3.953, "c": 7.97}, "sites": [["V", "1a", 0, 0, 0], ["Pt", "1c", 0.5, 0.5, 0], ["Pt", "1d", 0.5, 0.5, 0.5], ["Pt", "4i", 0, 0.5, 0.238], ["Sn", "1b", 0, 0, 0.5]], "relaxed_in": "r²SCAN", "starting_structure": "a calculated one from the Alexandria database"}, "values": {"plasma_frequency_eV": 2.87, "rms_fermi_velocity_1e5_m_per_s": 3.13, "resistivity_times_mean_free_path_1e-16_ohm_m2": 20.9, "lowest_plasma_frequency_eV": 1.93, "highest_plasma_frequency_eV": 3.23, "resistivity_times_mean_free_path_along_best_axis_1e-16_ohm_m2": 17.1, "resistivity_times_mean_free_path_along_worst_axis_1e-16_ohm_m2": 37.8}, "ground_state": {"method": "r²SCAN", "program": "dft", "energy_above_hull_meV_per_atom": 3, "magnetic_order": "antiferromagnetic", "kind_of_order_is_decided_in_this_method": false}, "notes_on_the_results": {"notes": ["The plasma frequency is 3.23 eV in the ab plane and 1.93 along c, with a root mean square of 2.87. On their own k-mesh, these sums have 0.50 states per eV and atom at the Fermi level.", "The resistivity times λ is 17.1 × 10⁻¹⁶ Ω m² in the ab plane and 37.8 along c, with a harmonic mean of 20.9.", "The remaining notes are on the crystal's structure and ground state.", "The magnetic order is undecided, since the lowest states are too close to rank with confidence."]}, "run_times": {"this_property": ["r²SCAN single point with band energies, 8 runs (16 atoms, 392 k-points, spin-polarised): from 28 s (bands at 44 k-points) to 1.7 min (bands at 320 k-points) on 16 vCPUs (AMD EPYC), summing to 9.2 min.", "BoltzTraP2, band interpolation and Boltzmann transport, 4 runs (16 atoms, 28 bands): from 6 s (98 irreducible k-points) to 10 s (225 irreducible k-points) on 4 vCPUs (Intel Xeon), summing to 32 s.", "Together these used 2.5 vCPU-hours."]}}